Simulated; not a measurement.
{"formula": "Na3Sc2PuTe6", "space_group": "C2/m", "property": "electric field gradients and quadrupole couplings", "method": {"name": "r²SCAN+rVV10", "program": "dft", "known_error": "In our tests on 74 crystals, none a known magnet or with a U, 83 quadrupole couplings lay typically 10% from the measured ones, but small ones can be far off, and in four salts with nearly degenerate d orbitals Fe's Mössbauer splittings were mostly 1.6 to 3 times too large."}, "notes": ["The gradients are for atoms at rest. Vzz is the tensor's principal value of largest size. A coupling is the size of eQVzz/h, for the isotope's tabulated quadrupole moment Q (Stone, IAEA, INDC(NDS)-0833, 2021). A site's number counts its element's sites in the structure's order.", "Spin–orbit coupling is left out, which can move the gradients at and beside Pu and Te. In our tests it moved some heavy elements' by next to nothing, and Bi's in Bi₂Se₃ by over half.", "The remaining notes are on the crystal's structure and ground state.", "A partly filled 5f shell has several states in r²SCAN, and a calculation can end in one that is up to 0.1 eV per atom above the lowest, with another gap and another ranking of the magnetic orders.", "With moments on an open 5f shell, the gap in r²SCAN+rVV10 was typically one to two thirds of HSE06's in our tests, both without spin–orbit coupling, which may narrow them.", "r²SCAN+rVV10 can choose the wrong magnetic order, or give one to a crystal that really has none."], "caution": "The crystal's structure or ground state is in some doubt; see the notes after the results.", "values": {"sites": {"Na1": {"Vzz_1e21_V_per_m2": -0.38, "asymmetry": 0.03, "Vzz_axis": "towards a neighbouring Te", "isotope": "23Na", "quadrupole_coupling_size_MHz": 0.964, "highest_NQR_line_MHz": 0.482}, "Na2": {"Vzz_1e21_V_per_m2": 0.21, "asymmetry": 0.55, "Vzz_axis": "at 87° to its shortest bond (to Te)", "isotope": "23Na", "quadrupole_coupling_size_MHz": 0.521, "highest_NQR_line_MHz": 0.273}, "Sc": {"Vzz_1e21_V_per_m2": -0.23, "asymmetry": 0.45, "isotope": "45Sc", "quadrupole_coupling_size_MHz": 1.25, "highest_NQR_line_MHz": 0.262}, "Pu": {"Vzz_1e21_V_per_m2": null}, "Te1": {"Vzz_1e21_V_per_m2": -4.92, "asymmetry": 0.3}, "Te2": {"Vzz_1e21_V_per_m2": -6.85, "asymmetry": 0.31}}}, "structure": {"cell": {"a": 7.457, "b": 13.005, "c": 7.791, "beta": 108.88}, "sites": [["Na", "2a", 0, 0, 0], ["Na", "4g", 0, 0.3398, 0], ["Sc", "4h", 0, 0.1677, 0.5], ["Pu", "2d", 0, 0.5, 0.5], ["Te", "4i", 0.2259, 0, 0.7271], ["Te", "8j", 0.2512, 0.3247, 0.7286]], "relaxed_in": "r²SCAN+rVV10", "starting_structure": "a calculated one from the Alexandria database"}, "ground_state": {"method": "r²SCAN+rVV10", "program": "dft", "energy_above_hull_meV_per_atom": 7, "magnetic_order": "antiferromagnetic"}, "notes_on_the_results": {"notes": ["In 10²¹ V/m², Vzz comes out as +7.46 (asymmetry 0.37) at Pu. That isn't given as a value, since the f shell may be partly filled, and this calculation can't be relied on for which of its orbitals are filled.", "The gradients are those of the magnetic state, whose order, uneven filling of the orbitals or slight distortion can give a site a gradient or an asymmetry that the structure's symmetry forbids. Where it makes a site's atoms differ, the largest is given. Vzz runs from −6.85 to −5.02 at Te2. An NQR line leaves out the hyperfine field of that order, which would split it.", "The remaining notes are on the crystal's structure and ground state.", "The ground state's moments on plutonium are the spins alone, without the orbital moments that spin–orbit coupling brings. The real moments on plutonium, and their order, may be quite different, or they may vanish.", "The ground state's band edges weren't searched for again with spin–orbit coupling, so its gap with that may be too wide."]}, "run_times": {"this_property": ["r²SCAN+rVV10 single point with electric field gradients, with its SCF unconverged (24 atoms, 72 k-points, spin-polarised): 19 min on 16 vCPUs (Intel Xeon).", "r²SCAN+rVV10 single point with electric field gradients (24 atoms, 72 k-points, spin-polarised): 19 min on 32 vCPUs (Intel Xeon).", "Together these used 15 vCPU-hours."]}}